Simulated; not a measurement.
{"formula": "CsOH", "space_group": "Cmc2_1", "property": "relaxed structure and ground state", "method": {"name": "r²SCAN+D4", "program": "dft", "in_general": "The crystal is relaxed with density functional theory in a plane-wave PAW code, using r²SCAN+D4, with spin. That is r²SCAN, a meta-GGA functional, with the D4 correction for dispersion forces. DFT starts from a learned potential's guess (PET-MAD or PET-OMat) where that lies near the starting structure, and from the starting structure too where the guess goes far. A few collinear magnetic orders are tried wherever a moment survives, and the relaxation keeps the starting symmetry unless such an order lowers it. All this is at 0 K, for perfectly ordered crystals, without zero-point energy, spin–orbit coupling or a Hubbard U. D4 adds an attraction between pairs of atoms, whose strength goes by their elements, their numbers of neighbours and their estimated charges, and a term for triples. For many elements the pairs' strength can change abruptly with the number of neighbours, which put steps of up to 40 meV per atom in the energies of their measured crystals as we scaled the cells. Such steps turned up with Be, Na, Mg, K, Ca, Cr, Mn, Fe, Co, Ni, Rb, Sr, Tc, Ru, Pd, In, Sn, Cs, Ba, Eu, Re, Os, Tl and Pb, though seldom with some of them. Smaller ones, of up to about 7 meV per atom, also turned up with some of the other elements, most often Mo and W.", "caveats": ["At room temperature it is in Cmcm, with each H in one of two places at random. This is an ordered model of it."]}, "notes": ["The dispersion term of r²SCAN+D4 can change abruptly with an atom's number of neighbours. As we scaled measured crystals' cells, this put steps of up to 5 meV per atom in the energies of some with Cs. We didn't check this crystal or its elements' references for such a step. One could make its cell and energy wrong."], "structure": {"cell": {"a": 4.316, "b": 11.379, "c": 4.474}, "sites": [["Cs", "4a", 0, 0.1387, 0], ["O", "4a", 0, 0.4063, 0.0297], ["H", "4a", 0, 0.4658, 0.8741]], "relaxed_in": "r²SCAN+D4", "starting_structure": "a calculated one from the Materials Project", "before_relaxation": {"space_group": "Cmc2_1", "cell": {"a": 4.322, "b": 11.383, "c": 4.504}, "sites": [["Cs", "4a", 0, 0.1384, 0], ["O", "4a", 0, 0.4083, 0.0287], ["H", "4a", 0, 0.467, 0.8709]]}}, "values": {"volume_Å3_per_atom": 18.31, "density_g_per_cm3": 4.53, "formation_energy_eV_per_atom": -1.432, "band_gap_eV": 4.52, "least_direct_gap_eV": 4.59, "magnetic_order": "none"}, "notes_on_the_results": {"notes": ["Relaxed CsOH: space group Cmc2_1, 6 atoms in the primitive cell, 18.31 Å³ per atom, 4.53 g/cm³", "Neighbours: Cs has 7 O at 3.05 to 3.42 Å. O has 1 H at 0.97 Å and 7 Cs at 3.05 to 3.42 Å. H has 1 O at 0.97 Å, and faces 1 O at 2.12 Å (O–H···O 179°). The shortest Cs–Cs distance is 3.87 Å.", "Formation energy: −1.432 eV per atom, from bcc Cs (space group Im-3m), O₂ molecules and H₂ molecules.", "Magnetism: no moments survive from a start with parallel spins.", "Band gap (r²SCAN+D4): 4.52 eV, indirect, from Γ to the zone-boundary point k = (0, 1, 0). The least direct gap is 4.59 eV, at the zone-boundary point k = (0, 1, 0). Here k is in the reciprocal axes of the conventional cell."]}, "run_times": {"this_calculation": ["r²SCAN+D4 single point, 2 runs (6 atoms): 8 s (96 k-points, spin-polarised) and 10 s (420 k-points) on 4 vCPUs (Intel Xeon).", "r²SCAN+D4 relaxation (6 atoms, 96 k-points, 5 steps): 10 s on 4 vCPUs (Intel Xeon).", "r²SCAN+D4 single point with band energies, 2 runs (6 atoms, 96 k-points): 6 s (bands at 23 k-points) and 10 s (bands at 104 k-points) on 4 vCPUs (Intel Xeon).", "Together these used 2.9 vCPU-minutes."]}}